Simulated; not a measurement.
{"formula": "Sr2Cu2TeSeF2", "space_group": "P4mm", "property": "phonon spectrum", "method": {"name": "harmonic phonons by finite displacements in r²SCAN", "program": "Our DFT code for the forces and phonopy 4.13 for the interpolation, with our own scripts for the force constants and sums", "known_error": "In our tests of r²SCAN, 11 of 136 crystals with a measured structure had an imaginary mode, and in 7 crystals whose lowest mode was at 20i to 73i cm⁻¹, VASP's lay within 9 cm⁻¹ of it."}, "notes": ["The force constants are from frozen waves at 7 distinct wavevectors, on a superlattice that is at least 11 Å across.", "The LO–TO splitting is from Born charges and ε∞ found by perturbation theory in our DFT code with r²SCAN.", "The optical frequencies at Γ are without the shift of the longitudinal modes.", "The zone's boundary is listed only where a wave doubles the cell.", "The dispersion's lines are in the reciprocal axes of the conventional cell, and run from Γ up to the wave that doubles the primitive cell. A point with * is interpolated, which is least sure for the lowest branches, and can make a real mode imaginary. At ζ = 0 the longitudinal modes have their shift for that direction.", "A negative frequency is an imaginary one.", "The values leave out spin–orbit coupling.", "The remaining notes are on the crystal's structure and ground state.", "r²SCAN puts Cu's and Ag's filled d levels too high, so such a compound's gap is typically 0.6 to 1.1 eV too narrow, and can close.", "With spin–orbit coupling a gap in r²SCAN is usually too narrow, so it needn't be nearer the real one than the gap without."], "caution": "Some of these results are doubtful; see the notes after them.", "values": {"has_imaginary_modes": true, "most_imaginary_frequency_cm-1": -18, "most_imaginary_at": "Z", "highest_frequency_cm-1": 367, "optical_frequencies_at_gamma_cm-1": [19, 19, 73, 73, 91, 101, 112, 112, 119, 119, 135, 146, 147, 147, 176, 226, 226, 227, 281, 289, 289], "highest_longitudinal_frequency_at_gamma_cm-1": 367, "frequencies_at_zone_boundary_cm-1": {"Z": [-18, -18, 42, 42, 56, 66, 66, 73, 102, 105, 105, 125, 125, 146, 146, 148, 160, 177, 226, 226, 226, 289, 289, 367], "X": [31, 40, 51, 54, 68, 88, 96, 99, 99, 102, 128, 130, 142, 143, 156, 157, 173, 177, 241, 242, 251, 265, 276, 286], "R": [32, 41, 58, 59, 70, 84, 86, 93, 95, 101, 129, 130, 141, 147, 159, 166, 170, 174, 241, 242, 251, 265, 277, 287], "M": [32, 46, 68, 68, 72, 99, 102, 107, 117, 117, 144, 144, 148, 155, 155, 161, 175, 175, 194, 211, 237, 237, 310, 322], "A": [33, 46, 68, 68, 72, 99, 101, 106, 116, 116, 146, 146, 149, 159, 159, 161, 172, 172, 194, 211, 237, 237, 310, 321]}, "dispersion_cm-1": {"(ζ, 0, 0)": {"ζ = 0": [0, 0, 0, 19, 19, 73, 73, 91, 101, 112, 112, 119, 135, 139, 146, 147, 150, 176, 226, 227, 264, 281, 289, 290], "ζ = 1/24*": [-6, 7, 14, 19, 24, 73, 73, 90, 101, 112, 114, 119, 135, 139, 147, 147, 150, 175, 226, 227, 264, 280, 289, 290], "ζ = 1/8*": [15, 18, 24, 39, 42, 73, 74, 84, 100, 111, 120, 124, 135, 140, 146, 150, 154, 170, 228, 228, 266, 275, 287, 291], "ζ = 1/4*": [29, 34, 41, 56, 62, 76, 80, 88, 97, 109, 122, 136, 139, 142, 146, 158, 159, 164, 230, 234, 259, 274, 281, 289], "ζ = 3/8*": [31, 39, 54, 55, 64, 82, 89, 92, 105, 106, 125, 136, 138, 140, 153, 161, 165, 173, 235, 244, 250, 272, 275, 287], "ζ = 1/2": [31, 40, 51, 54, 68, 88, 96, 99, 99, 102, 128, 130, 142, 143, 156, 157, 173, 177, 241, 242, 251, 265, 276, 286]}, "(ζ, ζ, 0)": {"ζ = 0": [0, 0, 0, 19, 19, 73, 73, 91, 101, 112, 112, 119, 135, 139, 146, 147, 150, 176, 226, 227, 264, 281, 289, 290], "ζ = 1/24*": [-8, 13, 18, 22, 26, 72, 73, 89, 100, 113, 114, 120, 134, 139, 147, 148, 150, 175, 225, 228, 265, 279, 288, 291], "ζ = 1/8*": [18, 36, 39, 44, 48, 74, 79, 80, 96, 120, 123, 127, 134, 139, 150, 152, 155, 166, 222, 230, 266, 276, 279, 296], "ζ = 1/4*": [34, 44, 57, 63, 64, 76, 90, 95, 103, 126, 135, 139, 140, 141, 154, 158, 158, 166, 214, 234, 253, 255, 291, 306], "ζ = 3/8*": [31, 43, 66, 66, 71, 92, 95, 106, 110, 122, 142, 145, 149, 152, 156, 162, 168, 169, 203, 223, 236, 244, 305, 317], "ζ = 1/2": [32, 46, 68, 68, 72, 99, 102, 107, 117, 117, 144, 144, 148, 155, 155, 161, 175, 175, 194, 211, 237, 237, 310, 322]}, "(0, 0, ζ)": {"ζ = 0": [0, 0, 0, 19, 19, 73, 73, 101, 101, 112, 112, 119, 119, 141, 147, 147, 160, 178, 226, 226, 227, 289, 289, 367], "ζ = 1/8*": [-10, -10, 17, 24, 24, 72, 72, 98, 101, 110, 110, 120, 120, 142, 147, 147, 160, 178, 226, 226, 227, 289, 289, 367], "ζ = 1/4*": [-15, -15, 32, 32, 33, 70, 70, 90, 102, 107, 107, 123, 123, 144, 147, 147, 160, 178, 226, 226, 227, 289, 289, 367], "ζ = 3/8*": [-18, -18, 39, 39, 47, 67, 67, 80, 102, 105, 105, 125, 125, 146, 146, 147, 160, 177, 226, 226, 226, 289, 289, 367], "ζ = 1/2": [-18, -18, 42, 42, 56, 66, 66, 73, 102, 105, 105, 125, 125, 146, 146, 148, 160, 177, 226, 226, 226, 289, 289, 367]}}, "density_of_states": {"bin_width_cm-1": 20, "percent_of_modes": [0, 7, 7, 8, 11, 8, 9, 16, 9, 0, 2, 7, 5, 3, 5, 3, 0, 0, 0], "percent_imaginary": 0.1}, "mean_frequency_cm-1": null, "zero_point_energy_meV_per_atom": null, "vibrational_entropy_J_per_K_mol_atoms": null, "isochoric_heat_capacity_J_per_K_mol_atoms": null}, "structure": {"cell": {"a": 4.143, "c": 9.048}, "sites": [["Sr", "1a", 0, 0, 0], ["Sr", "1b", 0.5, 0.5, 0.3057], ["Cu", "2c", 0.5, 0, 0.6789], ["Te", "1a", 0, 0, 0.4965], ["Se", "1b", 0.5, 0.5, 0.8386], ["F", "2c", 0.5, 0, 0.1547]], "relaxed_in": "r²SCAN", "starting_structure": "a calculated one from the Open Quantum Materials Database"}, "ground_state": {"method": "r²SCAN", "program": "our DFT code", "energy_above_hull_meV_per_atom": 31, "magnetic_order": "none"}, "notes_on_the_results": {"notes": ["There are imaginary modes at 1 of the 7 wavevectors that were calculated. The lowest calculated mode is 18i cm⁻¹ at Z. It has 50% of its kinetic energy on Cu, 17% on Sr, 15% on Te and 15% on Se, and moves the atoms mostly perpendicular to c. Cu moves furthest. So the crystal would probably distort at 0 K, unless zero-point motion prevents it. Heat can make such a structure stable, which harmonic phonons can't show.", "The sums over the modes don't count as values, since they need every mode to be real. With every imaginary mode taken as a real one of the same size, the sums over the zone give a mean frequency of 145 cm⁻¹, a zero-point energy of 27.0 meV per atom, and at 298 K an entropy of 38.8 and a heat capacity of 23.7 J/(K·mol of atoms). The lowest gap in the spectrum runs from 178 to 194 cm⁻¹."]}, "run_times": {"this_property": ["Our DFT code, r²SCAN single point, 13 runs (8 atoms, 144 k-points): 16 to 36 s each on 4 vCPUs (AMD EPYC), summing to 5.4 min.", "Our DFT code, r²SCAN single point, 44 runs: from 9 s (16 atoms, 72 k-points) to 40 s (32 atoms, 36 k-points) on 16 vCPUs (AMD EPYC), summing to 15 min.", "Our DFT code, r²SCAN DFPT permittivity and Born charges with their ground state (8 atoms, 100 k-points, 324-point k-mesh for the density and further k-points of its own for the field's response): 1.7 min on 4 vCPUs (AMD EPYC).", "phonopy, phonon spectrum and thermal properties from given force constants (8 atoms): 2 s on 4 vCPUs (Intel Xeon).", "phonopy, phonon density of states from given force constants (8 atoms): 2 s on 4 vCPUs (Intel Xeon).", "phonopy, phonon dispersion from given force constants (8 atoms): 2 s on 4 vCPUs (Intel Xeon).", "Together these used 4.5 vCPU-hours."]}}